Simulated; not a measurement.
{"formula": "Ba2BiSnTe5", "space_group": "Cmc2_1", "property": "electric field gradients and quadrupole couplings", "method": {"name": "r²SCAN+rVV10", "program": "dft", "known_error": "In our tests on 74 crystals, 83 quadrupole couplings of various elements lay typically 10% from the measured ones, and within 25% four times in five, though small ones can be far off."}, "notes": ["The gradients are for atoms at rest. Vzz is the tensor's principal value of largest size. A coupling is the size of eQVzz/h, for the isotope's tabulated quadrupole moment Q (Stone, IAEA, INDC(NDS)-0833, 2021, and for Bi arXiv:2503.19488). A site's number counts its element's sites in the structure's order. The gradients are calculated with harder PAW data than usual, which can change the gradients at elements other than Bi by about a tenth.", "Spin–orbit coupling is left out, which can move the gradients at and beside Bi, Sn and Te. In our tests it moved some heavy elements' by next to nothing, and Bi's in Bi₂Se₃ by over half."], "caution": "Some of these results are doubtful; see the notes after them.", "structure": {"cell": {"a": 4.86, "b": 20.261, "c": 13.617}, "sites": [["Ba", "4a", 0, 0.1135, 0], ["Ba", "4a", 0, 0.1252, 0.3749], ["Bi", "4a", 0, 0.2157, 0.6626], ["Sn", "4a", 0, 0.4391, 0.2373], ["Te", "4a", 0, 0.0467, 0.6297], ["Te", "4a", 0, 0.2846, 0.0164], ["Te", "4a", 0, 0.3084, 0.3229], ["Te", "4a", 0, 0.3606, 0.6854], ["Te", "4a", 0, 0.4973, 0.9203]], "relaxed_in": "r²SCAN+rVV10", "starting_structure": "a calculated one from the Alexandria database"}, "values": {"sites": {"Ba1": {"Vzz_1e21_V_per_m2": 5.02, "asymmetry": 0.78, "isotope": "137Ba", "quadrupole_coupling_size_MHz": 28.6, "highest_NQR_line_MHz": 15.7}, "Ba2": {"Vzz_1e21_V_per_m2": -4.87, "asymmetry": 0.92, "isotope": "137Ba", "quadrupole_coupling_size_MHz": 27.8, "highest_NQR_line_MHz": 15.7}, "Bi": {"Vzz_1e21_V_per_m2": -19.8, "asymmetry": 0.45, "Vzz_axis": "along b (towards a neighbouring Te)", "isotope": "209Bi", "quadrupole_coupling_size_MHz": 202, "highest_NQR_line_MHz": 33.1}, "Sn": {"Vzz_1e21_V_per_m2": -9.02, "asymmetry": 0.9}, "Te1": {"Vzz_1e21_V_per_m2": 41.1, "asymmetry": 0.44}, "Te2": {"Vzz_1e21_V_per_m2": -34.1, "asymmetry": 0.68}, "Te3": {"Vzz_1e21_V_per_m2": 20.2, "asymmetry": 0.64}, "Te4": {"Vzz_1e21_V_per_m2": 39.6, "asymmetry": 0.03}, "Te5": {"Vzz_1e21_V_per_m2": 44.3, "asymmetry": 0.16}}}, "ground_state": {"method": "r²SCAN+rVV10", "program": "dft", "energy_above_hull_meV_per_atom": 23, "magnetic_order": "none"}, "notes_on_the_results": {"notes": ["By Löwdin's projections, Bi's p orbital along the axis of Vzz holds 0.86 electrons, and the two across it 0.83 each on average. These counts move charge from anions to cations, so they compare only between sites with like neighbours, and to about 0.03 electron. In our tests an imbalance of under 0.2 electron followed the gradient poorly.", "At Ba1, Ba2, Sn, Te1, Te2, Te3, Te4 and Te5, a coarser mesh of k-points may change the gradient by up to a quarter, or by 0.04 × 10²¹ V/m² where it is small.", "Where the asymmetry is near 1, Vzz's sign and axis say little.", "The remaining notes are on the crystal's structure and ground state.", "Spin–orbit coupling takes the ground state's density of states at the Fermi level from 0.20 to 0.27 per eV per atom."]}, "run_times": {"this_property": ["r²SCAN+rVV10 single point with electric field gradients, 2 runs (18 atoms, 800 eV cutoff): 2.8 min (144 k-points) and 7.1 min (375 k-points) on 16 vCPUs (Intel Xeon).", "r²SCAN+rVV10 single point (18 atoms, 144 k-points): 89 s on 16 vCPUs (Intel Xeon).", "Together these used 3.0 vCPU-hours."]}}